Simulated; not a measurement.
{"formula": "Tl2Zr2SnSe6", "space_group": "C2/m", "property": "effective masses", "method": {"name": "r²SCAN+rVV10 without spin–orbit coupling or phonons, as the bare bands' conductivity masses, averaged over each edge's carriers at 300 K", "program": "The DFT code and BoltzTraP2 26.3.1", "known_error": "In our tests against HSE06 with spin–orbit coupling, r²SCAN's mean masses were 8% off for the electrons of 12 semiconductors and 13% off for the holes of nine, which were mostly too light."}, "notes": ["A carrier's mass is the harmonic mean over directions.", "The distance to the next band is the least at one k-point, among the states within 0.1 eV of the edge.", "Spin–orbit coupling on its heavy atoms can change the masses markedly.", "Coordinates of k are in the reciprocal axes of the conventional cell.", "The remaining notes are on the crystal's structure and ground state.", "Without spin–orbit coupling, a narrow gap in r²SCAN+rVV10 of a compound of Sb, Te, Hg or Tl can be too wide as well as too narrow."], "values": {"electron_mass_mₑ": 2.0, "electron_masses_by_direction_mₑ": {"at 10° from a": 1.4, "at 10° from the normal to the ab plane": 2.5, "along b": 2.6}, "electron_density_of_states_mass_mₑ": 3.4, "effective_density_of_conduction_states_at_300_K_per_cm3": 1.6e+20, "conduction_bottom_at": "near k = (0.29, 0.98, 0.17)", "distance_to_the_next_conduction_band_eV": 0.0, "hole_mass_mₑ": 0.54, "hole_masses_by_direction_mₑ": {"at 2° from the normal to the bc plane": 0.35, "along b": 0.7, "at 2° from c": 0.8}, "hole_density_of_states_mass_mₑ": 0.95, "effective_density_of_valence_states_at_300_K_per_cm3": 2.3e+19, "valence_top_at": "near k = (0.25, 0.02, 0.38)", "distance_to_the_next_valence_band_eV": 0.25}, "structure": {"cell": {"a": 6.955, "b": 11.986, "c": 7.866, "beta": 105.72}, "sites": [["Tl", "4g", 0, 0.1583, 0], ["Zr", "4h", 0, 0.3334, 0.5], ["Sn", "2c", 0, 0, 0.5], ["Se", "4i", 0.2996, 0, 0.2965], ["Se", "8j", 0.2423, 0.1782, 0.7034]], "relaxed_in": "r²SCAN+rVV10", "starting_structure": "a calculated one from the Alexandria database"}, "ground_state": {"method": "r²SCAN+rVV10", "program": "dft", "energy_above_hull_meV_per_atom": 7, "magnetic_order": "none"}, "run_times": {"this_property": ["r²SCAN+rVV10 single point with band energies, 6 runs (11 atoms, 30 k-points): from 12 s (bands at 55 k-points) to 56 s (bands at 320 k-points) on 16 vCPUs, summing to 3.0 min.", "r²SCAN+rVV10 single point with band energies (11 atoms, 30 k-points, bands at 2 k-points): 8 s on 4 vCPUs (Intel Xeon).", "BoltzTraP2, band interpolation and Boltzmann transport (11 atoms, 5 bands, 670 irreducible k-points): 28 s on 4 vCPUs (Intel Xeon).", "Together these used 51 vCPU-minutes."]}}